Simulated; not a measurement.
{"formula": "LaGaSe2", "space_group": "Pmc2_1", "property": "effective masses", "method": {"name": "r²SCAN+rVV10 without spin–orbit coupling or phonons, as the bare bands' conductivity masses, averaged over each edge's carriers at 300 K", "program": "The DFT code and BoltzTraP2 26.3.1", "known_error": "In our tests against HSE06 with spin–orbit coupling, r²SCAN's mean masses were 8% off for the electrons of 12 semiconductors and 13% off for the holes of nine, which were mostly too light."}, "notes": ["A carrier's mass is the harmonic mean over directions.", "The distance to the next band is the least at one k-point, among the states within 0.1 eV of the edge.", "Coordinates of k are in the reciprocal axes of the conventional cell."], "caution": "The crystal's structure or ground state is in some doubt; see the notes after the results.", "structure": {"cell": {"a": 4.231, "b": 5.85, "c": 7.971}, "sites": [["La", "2a", 0, 0.1296, 0], ["Ga", "2b", 0.5, 0.4617, 0.1688], ["Se", "2a", 0, 0.374, 0.3599], ["Se", "2b", 0.5, 0.1204, 0.7198]], "relaxed_in": "r²SCAN+rVV10", "starting_structure": "a calculated one from the Alexandria database"}, "values": {"electron_mass_mₑ": 0.67, "electron_masses_by_direction_mₑ": {"along a": 0.37, "along b": 0.89, "along c": 1.5}, "electron_density_of_states_mass_mₑ": 1.4, "effective_density_of_conduction_states_at_300_K_per_cm3": 4.3e+19, "conduction_bottom_at": "near k = (0, 0.19, 0)", "distance_to_the_next_conduction_band_eV": 0.49, "hole_mass_mₑ": 0.42, "hole_masses_by_direction_mₑ": {"along c": 0.21, "along a": 0.79, "along b": 0.89}, "hole_density_of_states_mass_mₑ": 0.52, "effective_density_of_valence_states_at_300_K_per_cm3": 9.3e+18, "valence_top_at": "zone-boundary point k = (0.5, 0.5, 0)", "distance_to_the_next_valence_band_eV": 1.83}, "ground_state": {"method": "r²SCAN+rVV10", "program": "dft", "energy_above_hull_meV_per_atom": 37, "magnetic_order": "none"}, "notes_on_the_results": {"notes": ["The remaining notes are on the crystal's structure and ground state.", "Another structure of this formula, one from Alexandria in space group Pm, lies 9 meV per atom below the crystal.", "At its size, the gap in r²SCAN+rVV10 is typically 20 to 40% too narrow, by our tests, and can be under half the real one."]}, "run_times": {"this_property": ["r²SCAN+rVV10 single point with band energies (8 atoms, 120 k-points, bands at 60 k-points): 13 s on 4 vCPUs (AMD EPYC).", "r²SCAN+rVV10 single point with band energies, 5 runs (8 atoms, 120 k-points): from 16 s (bands at 219 k-points) to 31 s (bands at 320 k-points) on 16 vCPUs (Intel Xeon), summing to 1.9 min.", "BoltzTraP2, band interpolation and Boltzmann transport (8 atoms, 3 bands, 745 irreducible k-points): 35 s on 4 vCPUs (AMD EPYC).", "Together these used 34 vCPU-minutes."]}}